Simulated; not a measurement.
{"film": "amorphous In–Ga–Zn oxide (In:Ga:Zn = 1:1:2)", "defect": "one added H", "method": "Plane-wave PAW DFT in VASP 6.6.1, with the potentials In_d, Ga_d_GW, Zn, O and H, at 450 eV, in a periodic amorphous cell of about 72 metal atoms, made self-consistent at the one k-point (¼, ¼, ¼). Each run begins with a rough one in PBEsol, which in a charged cell gives a BRMIX warning, as it starts from neutral atoms. Every run is a single point at a structure that r²SCAN relaxed in our DFT code, in a cell that a learned potential had quenched. A defect's structure is a minimum from a search about one site. It needn't be the lowest there, nor its charge the stable one. The cell has one defect for about 100 O, and a uniform background cancels any charge. Its O are matched to the perfect film's by the least movement, which also names any vacant site, and a distance from the defect is from the nearest of that site and its H. The O K edge is the absorption of X-rays by one O's 1s electron, in the dipole approximation, as the mean of three polarisations. The cell is made self-consistent, without spin, with a whole 1s electron or half of one taken from that O and from the cell, in the meta-GGA r²SCAN or LAK. With that density held, the empty levels are found at four special k-points. A line's energy is its level, plus the cost in total energy of the whole hole in the same functional, plus one constant for each method, which puts crystalline ZnO's highest peak at 537.6 eV, the median of seven published spectra, which span 1.1 eV. Lines are Gaussians, 1 eV wide at half height, and there are no vibrations or excitations of a second electron. Everything is for 528 to 548 eV. The edge is where the cross-section first reaches 0.25 Mb, the mean energy is weighted by it, and a peak is a maximum that stands out by 3% of the highest. An initial-state shift is the depth of r²SCAN's 1s level with no hole, less the mean in the perfect cell. For that, the levels of the half of the atoms that lie furthest from the defect are aligned with the perfect cell's. The O is the hydroxyl's, or at a vacancy the one within 4 Å whose level the vacancy changes most, up or down. It's compared with the O at the same site of the perfect film. A film's spectrum would be the mean over all its O. The initial-state shifts aren't corrected for the charged defect's periodic images or background. In, Ga and Zn count as bonded to O within 2.65, 2.35 and 2.5 Å, and to H within 2.45, 2.2 and 2.25, and H to O within 1.3.", "film's_making": "The film is modelled by 8 cubic, periodic and stoichiometric cells of 162 atoms, with no surface and no hydrogen of their own. A learned potential cooled each from a melt, at 30 K/ps from 1,900 to 700 K, at no pressure. Most compositions were cooled more slowly, but those like this one then tend to crystallise. r²SCAN relaxed the cells to zero pressure, though a cube keeps a shear stress of about 1 GPa, and aged them: it put a vacancy (neutral, and +2) or a proton at each O, or a hydride beside each metal atom, relaxed, undid that and relaxed again, and kept any form that was over 0.04 eV lower with no O–O or metal–metal bond. A wider search can still find lower ones. A sputtered or ALD film isn't made so, and its structure may differ.", "known_errors": "At three sites in r²SCAN with a whole hole, a 3×3×3 mesh in place of the four k-points changed the cross-section by 1% on average, and moved the edge and peaks by at most 0.1 eV, though a faint peak can come or go. No larger cell was tried, and no second code has repeated a spectrum.", "lab_check": "Six measured peaks of crystalline β-Ga₂O₃, In₂O₃ and Mg(OH)₂ were compared with our nearest ones. On the scale that we had fixed beforehand, from the highest peaks of ZnO and MgO, r²SCAN's with a whole hole were 1.0 eV off on average, or 30% of the peaks' spacing, which misses our bar of 15%. That matched different peaks of MgO, so after seeing the spectra we set the scale here on ZnO alone. On it the miss is 0.5 eV (15%) with a whole hole in either functional, which is no fresh test. Half a hole does as well on the oxides, but gives no separate first peak in the hydroxide. The heights weren't checked, and we found no measured spectrum of a film like these or of a defect.", "series": "O K edges: added H atoms in amorphous In–Ga–Zn oxide (In:Ga:Zn = 1:1:2)", "cell": {"name": "cell 1, site 73", "atoms_with_no_defect": "In18 Ga18 Zn36 O90", "side_Å": 12.81, "film's_density_g/cm³": 5.67}, "charge": "+1", "hydrogen_is": "a hydroxyl", "atoms_within_4_Å_of_the_defect_or_described_below,_by_their_numbers_in_this_cell,_xyz_in_Å": "H 162: 0.00 0.00 0.00; O 160: 0.59 -0.78 -0.16; O 101: -1.26 1.19 0.16; Zn 65: -0.12 -2.15 -1.38; In 7: 2.55 -0.30 0.51; In 16: -2.43 0.26 -1.31; Zn 40: -2.18 0.37 1.74; O 128: 1.96 1.26 1.81; Ga 22: -0.61 2.92 0.30; O 109: -0.67 0.12 3.05; O 82: -2.96 -0.90 0.50; Zn 45: 0.28 -1.56 2.76; O 73: -2.10 -1.73 -1.94; O 153: 2.08 -1.76 2.11; Ga 30: 0.64 1.50 3.06; O 151: 0.93 -1.85 -2.90; O 152: -0.33 2.84 2.26; Zn 56: -2.52 -2.73 -0.14; O 127: 1.16 3.55 0.10; O 156: 3.41 1.52 -0.38; Zn 47: 2.10 -0.33 -3.14; Ga 19: 2.59 2.69 0.79; O 83: 1.23 1.39 -3.40; O 143: -0.90 -3.74 -0.49; O 159: -0.88 3.41 -1.65; Zn 59: -0.54 2.25 -3.20; O 141: 3.53 -0.57 -1.75", "O": "atom 160", "is": "a hydroxyl's O", "neighbours_(and_how_many_O_each_metal_has)": "Zn at 1.97 Å (4 O), In at 2.13 Å (6 O); H at 0.986 Å", "from_the_defect_Å": 0.99, "in_the_perfect_film": "Zn at 1.94 Å (4 O), Zn at 1.97 Å (4 O), In at 2.17 Å (6 O)", "moved_from_there_Å": 1.03, "initial-state_shift_in_r²SCAN_eV": 0.41, "of_which_the_change_from_the_perfect_film_eV": 0.62, "absorption_in_the_perfect_film": {"cross-section_in_Mb_at_every_0.5_eV_from_528_eV": {"r²SCAN, whole hole": "0.00 0.00 0.00 0.00 0.01 0.04 0.13 0.31 0.54 0.72 0.85 0.92 0.93 0.89 0.80 0.74 0.75 0.76 0.71 0.72 0.74 0.69 0.54 0.41 0.38 0.37 0.35 0.34 0.32 0.32 0.34 0.37 0.41 0.43 0.42 0.40 0.36 0.33 0.32 0.33 0.34", "r²SCAN, half a hole": "0.00 0.00 0.00 0.01 0.03 0.09 0.20 0.35 0.53 0.71 0.84 0.91 0.92 0.91 0.88 0.91 0.96 0.93 0.93 0.99 0.99 0.85 0.64 0.55 0.51 0.48 0.45 0.41 0.39 0.40 0.42 0.45 0.48 0.50 0.50 0.45 0.39 0.37 0.36 0.36 0.37", "LAK, whole hole": "0.00 0.00 0.00 0.00 0.01 0.05 0.14 0.33 0.56 0.74 0.86 0.93 0.93 0.87 0.77 0.70 0.70 0.71 0.68 0.71 0.73 0.66 0.51 0.38 0.36 0.35 0.34 0.34 0.32 0.32 0.34 0.36 0.39 0.42 0.42 0.40 0.36 0.33 0.32 0.33 0.34"}, "peaks_in_eV_(and_Mb)": {"r²SCAN, whole hole": "533.8 (0.94), 537.9 (0.74), 544.6 (0.43)", "r²SCAN, half a hole": "533.8 (0.92), 536.1 (0.96), 537.7 (1.00), 544.7 (0.51)", "LAK, whole hole": "533.7 (0.94), 537.9 (0.73), 544.9 (0.42)"}, "edge_eV": {"r²SCAN, whole hole": 531.36, "r²SCAN, half a hole": 531.19, "LAK, whole hole": 531.31}, "mean_energy_eV": {"r²SCAN, whole hole": 538.16, "r²SCAN, half a hole": 538.29, "LAK, whole hole": 538.12}}, "absorption_with_the_defect": {"cross-section_in_Mb_at_every_0.5_eV_from_528_eV": {"r²SCAN, whole hole": "0.00 0.00 0.00 0.00 0.00 0.00 0.00 0.01 0.03 0.13 0.29 0.41 0.48 0.59 0.70 0.75 0.81 0.93 0.94 0.90 0.98 1.21 1.31 1.06 0.92 0.77 0.57 0.47 0.43 0.42 0.39 0.36 0.37 0.36 0.35 0.36 0.38 0.40 0.39 0.37 0.36", "r²SCAN, half a hole": "0.00 0.00 0.00 0.00 0.00 0.00 0.01 0.02 0.08 0.17 0.27 0.35 0.43 0.53 0.60 0.64 0.70 0.80 0.83 0.78 0.68 0.67 0.84 1.08 1.33 1.42 1.26 0.96 0.76 0.66 0.58 0.53 0.48 0.46 0.43 0.43 0.46 0.47 0.45 0.43 0.41", "LAK, whole hole": "0.00 0.00 0.00 0.00 0.00 0.00 0.00 0.01 0.03 0.12 0.27 0.41 0.50 0.62 0.74 0.78 0.83 0.93 0.93 0.88 0.97 1.17 1.25 1.01 0.87 0.74 0.56 0.47 0.42 0.42 0.41 0.39 0.37 0.36 0.35 0.35 0.38 0.40 0.38 0.36 0.35"}, "peaks_in_eV_(and_Mb)": {"r²SCAN, whole hole": "536.8 (0.96), 538.8 (1.33), 546.5 (0.40)", "r²SCAN, half a hole": "536.9 (0.83), 540.4 (1.43), 546.3 (0.47)", "LAK, whole hole": "536.7 (0.95), 538.8 (1.27), 546.4 (0.40)"}, "edge_eV": {"r²SCAN, whole hole": 532.88, "r²SCAN, half a hole": 532.9, "LAK, whole hole": 532.93}, "mean_energy_eV": {"r²SCAN, whole hole": 539.4, "r²SCAN, half a hole": 540.06, "LAK, whole hole": 539.38}}, "change_from_the_perfect_film_eV": {"edge": {"r²SCAN, whole hole": 1.53, "r²SCAN, half a hole": 1.71, "LAK, whole hole": 1.62}, "mean energy": {"r²SCAN, whole hole": 1.24, "r²SCAN, half a hole": 1.77, "LAK, whole hole": 1.25}}, "run_times": ["r²SCAN ground state, with core levels and field gradients, in VASP, 2 runs (162 to 163 atoms): 481 to 581 s each on 16 vCPUs (AMD EPYC, Intel Xeon).", "r²SCAN single point with a core hole, and its absorption at that density, in VASP, 2 runs (162 to 163 atoms): 2,317 to 2,536 s each on 16 vCPUs (AMD EPYC).", "r²SCAN single point with half a core hole, and its absorption at that density, in VASP, 2 runs (162 to 163 atoms): 1,956 to 2,492 s each on 16 vCPUs (AMD EPYC, Intel Xeon).", "LAK single point with a core hole, and its absorption at that density, in VASP, 2 runs (162 to 163 atoms): 2,216 to 2,549 s each on 16 vCPUs (AMD EPYC, Intel Xeon).", "LAK ground state, with core levels and field gradients, in VASP, 2 runs (162 to 163 atoms): 660 to 726 s each on 16 vCPUs (AMD EPYC, Intel Xeon)."]}